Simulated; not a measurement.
{"formula": "ZnCr2S4", "space_group": "Fd-3m", "property": "the elastic constants, and the bulk, shear and Young's moduli", "method": {"name": "small strains, starting from the crystal as relaxed in optB86b-vdW", "program": "VASP 6.6.1", "run_in": "optB86b-vdW", "as_run": ["VASP strained the relaxed crystal, in optB86b-vdW."], "in_general": "The cell is strained slightly along each independent direction, its atoms are relaxed, and the elastic constants are read from the stresses, in the ground state's own method and magnetic order. The moduli are Hill's means for a dense polycrystal at 0 K. They say how a perfect crystal gives at first, and nothing of when it yields or breaks. Our DFT code, VASP or ABINIT gives the forces and stresses, and our own scripts fit the constants to them. Outside our DFT code they also relax the atoms, and they correct VASP's stress for its cutoff."}, "notes": ["VASP strained the relaxed crystal, in optB86b-vdW."], "structure": {"origin_choice": 2, "cell": {"a": 9.946}, "sites": [["Zn", "8a", 0.125, 0.125, 0.125], ["Cr", "16d", 0.5, 0.5, 0.5], ["S", "32e", 0.2598, 0.2598, 0.2598]], "relaxed_in": "optB86b-vdW", "starting_structure": "a measured one from the Crystallography Open Database"}, "values": {"bulk_modulus_in_GPa": 92, "shear_modulus_in_GPa": 39, "Young's_modulus_in_GPa": 103}, "notes_on_the_results": {"notes": ["Elastic constants in GPa (atoms relaxed under strains of about 1%, averaged over magnetic domains): C₁₁ = 135, C₁₂ = 70.5, C₄₄ = 45.1.", "A polycrystal, by Hill's mean: bulk modulus 91.9 GPa, shear modulus 39.3 GPa, Young's modulus 103 GPa, Poisson's ratio 0.31."]}, "run_times": {"this_calculation": ["The learned potential PET-OMat, finite-difference Hessian to precondition DFT's relaxation, 5 runs (28 atoms): 11 to 12 s each on 4 vCPUs (AMD EPYC), summing to 58 s.", "VASP, optB86b-vdW relaxation in a fixed cell for the elastic constants, 5 runs (28 atoms, 108 k-points, spin-polarised): from 13 min (2 steps) to 96 min (4 steps) on 32 vCPUs, summing to 4.1 h.", "Together these used 131 vCPU-hours."]}}